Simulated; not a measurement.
{"formula": "Ti6FeIr", "space_group": "I4/mmm", "property": "magnetic moments under pressure", "method": {"name": "r²SCAN, from cells of slightly less and more volume with the shape and atoms relaxed, at 0 K", "program": "dft", "known_error": "In our tests of r²SCAN on three strongly magnetic metals, the net moment's fall with pressure was within 12% of the measured one in two of them, but three times too small in YFe₂, and in 29 crystals whose d ln m/d ln V was 1 or more, another meta-GGA found no magnetic order in half, and typically differed by a factor of two in the rest."}, "notes": ["The values leave out spin–orbit coupling.", "The remaining notes are on the crystal's structure and ground state.", "r²SCAN puts the magnetic metals Cr, Fe and Co too low in energy beside many of their compounds, so one that has been made can seem unstable, most of all where that element is among its competing phases.", "r²SCAN can give a metal moments that are too large, or that the real one lacks, and can choose the wrong order."], "caution": "The crystal's structure or ground state is in some doubt; see the notes after the results.", "structure": {"cell": {"a": 4.33, "c": 13.361}, "sites": [["Ti", "4e", 0, 0, 0.2482], ["Ti", "8g", 0, 0.5, 0.1129], ["Fe", "2a", 0, 0, 0], ["Ir", "2b", 0, 0, 0.5]], "relaxed_in": "r²SCAN", "starting_structure": "a calculated one from the Alexandria database"}, "values": {"log_moment_slope_with_log_volume": 5.87, "hydrostatic_bulk_modulus_GPa": 130}, "ground_state": {"method": "r²SCAN", "program": "dft", "energy_above_hull_meV_per_atom": 61, "magnetic_order": "antiferromagnetic"}, "notes_on_the_results": {"notes": ["With 2% less and more volume (steps of 0.02 in ln V), and the shape and atoms relaxed, in the same magnetic order, the pressure changes by +2.67 and −2.52 GPa, which is a bulk modulus of 130 GPa. Each 1% of volume changes a by 0.36% and c by 0.29%.", "The integral of the spin density's size, which is 0.58 μB per atom, changes by −12.48% when squeezed and by +10.99% when stretched, so d ln m/d ln V is 5.87.", "The remaining notes are on the crystal's structure and ground state.", "In its magnetic order, a distortion shifts atoms by up to 0.02 Å, which is averaged out in the structure that is given."]}, "run_times": {"this_property": ["r²SCAN relaxation in a fixed cell, 5 runs (32 atoms, 196 k-points, spin-polarised): from 1.8 min to 2.9 min (both of those: 3 steps) on 16 vCPUs, summing to 11 min."]}}